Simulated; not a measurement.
{"formula": "TlY(AsO4)2", "space_group": "I-4m2", "property": "band gap", "method": {"name": "HSE06, without phonons or spin–orbit coupling, but for the values that name the coupling", "program": "dft", "known_error": "In our tests on 150 semiconductors to which it gave 1 to 4 eV, HSE06 missed the measured gap by 0.3 eV on average, and was up to about 1 eV too narrow in ionic ones."}, "notes": ["The change that spin–orbit coupling makes to the gap is from HSE06 made self-consistent with it.", "Coordinates of k are in the reciprocal axes of the conventional cell."], "structure": {"cell": {"a": 7.079, "c": 6.281}, "sites": [["Tl", "2a", 0, 0, 0], ["Y", "2c", 0, 0.5, 0.25], ["As", "2b", 0, 0, 0.5], ["As", "2d", 0, 0.5, 0.75], ["O", "8i", 0.1813, 0, 0.675], ["O", "8i", 0.3208, 0, 0.0716]], "relaxed_in": "r²SCAN", "starting_structure": "a calculated one from the Alexandria database"}, "values": {"band_gap_eV": 3.31, "gap_type": "indirect, but nearly direct", "valence_top_at": "zone-boundary point k = (0.5, 0, 0.5)", "conduction_bottom_at": "Γ", "least_direct_gap_eV": 3.32, "least_direct_gap_at": "Γ", "band_gap_with_spin_orbit_eV": 3.32, "least_direct_gap_with_spin_orbit_eV": 3.34}, "ground_state": {"method": "r²SCAN", "program": "dft", "energy_above_hull_meV_per_atom": 14, "band_gap_eV": 2.2, "band_gap_with_spin_orbit_eV": 2.21, "magnetic_order": "none"}, "run_times": {"this_property": ["HSE06 single point with band energies, 2 runs (12 atoms, bands at 2 k-points): 14 s (4×4×4 k-mesh) and 28 s (3×3×3 k-mesh) on 16 vCPUs.", "HSE06+SOC single point with band energies (12 atoms, 3×3×3 k-mesh, bands at 2 k-points): 1.9 min on 16 vCPUs (Intel Xeon).", "Together these used 41 vCPU-minutes."]}}